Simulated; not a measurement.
{"formula": "Ba2HfSe3S", "space_group": "Immm", "property": "spin–orbit splittings at the band edges", "method": {"name": "r²SCAN with spin–orbit coupling", "program": "dft", "known_error": "In our tests on 11 semiconductors with no atom heavier than tellurium, r²SCAN's split-off energies were typically 5% under the measured ones (in Carrier and Wei, arXiv:cond-mat/0403409), while its gaps are usually too narrow, and its spin splittings have had only one test against measurement (Sakano et al., arXiv:1205.3005)."}, "notes": ["The bands, and so the gap, were made self-consistent with spin–orbit coupling, with no atom moved.", "The crystal has an inversion, which with time reversal keeps every level twofold, so no band's spins are split."], "caution": "The crystal's structure or ground state is in some doubt; see the notes after the results.", "structure": {"cell": {"a": 4.93, "b": 5.135, "c": 16.386}, "sites": [["Ba", "4i", 0, 0, 0.3592], ["Hf", "2a", 0, 0, 0], ["Se", "2d", 0.5, 0, 0.5], ["Se", "4i", 0, 0, 0.1641], ["S", "2b", 0, 0.5, 0.5]], "relaxed_in": "r²SCAN+rVV10", "starting_structure": "a calculated one from the Alexandria database"}, "values": {"r²SCAN_gap_without_the_coupling_eV": 0.94, "r²SCAN_gap_with_the_coupling_eV": 0.86, "valence_top_at": "Γ", "conduction_bottom_at": "Γ", "valence_spin_splitting_meV": 0, "valence_spin_splitting_coefficient_α_eV_Å": 0, "conduction_spin_splitting_meV": 0, "conduction_spin_splitting_coefficient_α_eV_Å": 0}, "ground_state": {"method": "r²SCAN+rVV10", "program": "dft", "energy_above_hull_meV_per_atom": 24, "magnetic_order": "none"}, "notes_on_the_results": {"notes": ["Without the coupling, neither edge is a threefold level that lies clear of the other bands, so no split-off energy is given.", "The remaining notes are on the crystal's structure and ground state.", "At its size, the gap in r²SCAN+rVV10 is typically 20 to 40% too narrow, by our tests, and can be under half the real one."]}, "run_times": {"this_property": ["r²SCAN single point, 2 runs (7 atoms): 8 s (48 k-points) and 13 s (192 k-points) on 4 vCPUs (AMD EPYC).", "r²SCAN single point with band energies, 2 runs (7 atoms, 144 k-points): 12 s (bands at 9 k-points) and 24 s (bands at 110 k-points) on 4 vCPUs (AMD EPYC).", "r²SCAN+SOC single point with band energies (7 atoms, 72 k-points, with a search for the band edges over many further k-points): 15 s on 16 vCPUs (AMD EPYC).", "Together these used 7.8 vCPU-minutes."]}}